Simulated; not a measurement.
{"formula": "CoGaSe3", "space_group": "Pnma", "property": "refractive index and optical absorption", "method": {"name": "r²SCAN by independent particles, moved to HSE06's gap, without excitons, local fields, phonons or spin–orbit coupling", "program": "dft", "known_error": "In our tests on 54 crystals with direct gaps over 1.2 eV, it missed the refractive index measured below the gap by 3% on average, while Abbe numbers were about a quarter too high, and absorption near the edge was often only half the measured."}, "notes": ["The onsets share the error of HSE06's gap. In our tests on eight compounds of Cr, Fe, Co or Ni without moments, HSE06's gap was always wider than the measured one, by 0.5 to 2.3 eV, about as much as it lay above plain r²SCAN's."], "caution": "Some of these results are doubtful; see the notes after them.", "structure": {"cell": {"a": 10.051, "b": 3.666, "c": 12.174}, "sites": [["Co", "4c", 0.0917, 0.25, 0.1047], ["Ga", "4c", 0.2599, 0.25, 0.7925], ["Se", "4c", 0.0629, 0.25, 0.9091], ["Se", "4c", 0.0885, 0.25, 0.3078], ["Se", "4c", 0.2459, 0.25, 0.597]], "relaxed_in": "r²SCAN", "starting_structure": "a calculated one from the Alexandria database"}, "values": {"refractive_index_at_long_wavelengths": 3.09, "electronic_permittivity": 9.52, "refractive_index_at_589_nm": 4.01, "refractive_index_at_589_nm_by_polarisation": {"along a": 3.71, "along b": 4.32, "along c": 3.98}, "birefringence_at_long_wavelengths": 0.238, "birefringence_at_589_nm": 0.602, "abbe_number": null, "onset_of_direct_absorption_at_1_per_μm_eV": 1.74, "onset_above_band_gap_eV": 0.09, "onset_of_direct_absorption_at_10_per_μm_eV": 1.98, "direct_absorption_at_589_nm_per_μm": 17, "efficiency_of_an_ideal_solar_cell_0.5_μm_thick_by_direct_absorption_percent": 27.0}, "ground_state": {"method": "r²SCAN", "program": "dft", "energy_above_hull_meV_per_atom": 48, "magnetic_order": "none"}, "notes_on_the_results": {"notes": ["Every transition is moved up by 0.57 eV, which makes the least direct gap 1.66 eV, as in HSE06. That is also its band gap, to within 0.02 eV.", "The transition across r²SCAN's least direct gap, at Γ, is forbidden or nearly so: its Kane energy 2|p|²/m is under 0.01 eV. The first transition at that point whose mean Kane energy is 1 eV or more lies 1.24 eV higher.", "Some polarisation reaches 1 per μm at 1.71 eV, and at 1.86 eV all of them do, a spread of 0.15 eV. By axis, it is first reached at 1.71 eV along a, 1.73 eV along b and 1.86 eV along c.", "Up to 9 eV, the mean ε₂, smoothed by 0.1 eV, has peaks of 12 at 2.7 eV, 9.3 at 4.5 eV and 7.4 at 6.1 eV.", "Light of 589 nm lies above the direct gap, so the index there is the real part of a complex one, which we haven't tested and which can change fast with the wavelength. The mean index doesn't rise from 656 nm to 486, where it is 3.98 and 3.62, so it has no Abbe number.", "Sunlight (AM1.5G) offers 24.3 mA/cm² above the band gap of 1.64 eV, of which a film 500 nm thick on a mirror, with no reflection at its front, absorbs 21.8. With only the radiative loss of a perfect absorber with that gap, a film's efficiency would be 27.0%.", "Spin–orbit coupling, which is left out, narrows the least direct gap by 0.14 eV, and may move the onsets by as much.", "If this gap lies between the filled and the empty d levels of Co, HSE06 may overstate it, since in pyrite it sets such levels over 1 eV farther apart than GW does (Zhang and Jiang, 2021, Front. Chem. 9, 747972). The onsets would then be too high, and the index too low.", "The remaining notes are on the crystal's structure and ground state.", "At its size, the gap in r²SCAN is typically 20 to 40% too narrow, by our tests, and can be under half the real one."]}, "run_times": {"this_property": ["HSE06 single point with band energies (20 atoms, 48 k-points, bands at 7 k-points): 58 s on 32 vCPUs (AMD EPYC).", "r²SCAN single point with independent-particle optics (20 atoms, 40 k-points, 20-point k-mesh for the optics, 260 bands, k·p interpolation between the k-points): 2.7 min on 4 vCPUs (AMD EPYC).", "r²SCAN single point with independent-particle optics (20 atoms, 40 k-points, 1 k-point for the optics, 49 empty bands): 57 s on 4 vCPUs (AMD EPYC).", "Together these used 46 vCPU-minutes."]}}